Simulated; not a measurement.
{"formula": "MgSc2MoO6", "space_group": "P1", "property": "altermagnetism and spin splitting", "method": {"name": "r²SCAN+U (U = 2.7 eV on Mo)", "program": "dft", "known_error": "Its classing of a given order agreed with a second analysis for all 137 antiferromagnets in our tests, so it is as sure as the calculated order and structure."}, "notes": ["In the calculated order, spins are opposed in half of the Mo–Mo pairs at 5.25 Å and in all at 5.29 Å. The real crystal's pattern can be another.", "The remaining notes are on the crystal's structure and ground state.", "The gap in r²SCAN+U may be too narrow, but a U on Mo or W can also open a gap in a crystal that is really a metal.", "r²SCAN+U can choose the wrong magnetic order, or give one to a crystal that really has none."], "values": {"is_altermagnet": false, "largest_spin_moment_within_a_sphere_μB": 1.07}, "structure": {"cell": {"a": 5.254, "b": 5.256, "c": 5.57, "alpha": 117.36, "beta": 90.37, "gamma": 119.53}, "sites": [["Mg", "1a", 0, 0, 0], ["Sc", "1a", 0.2052, 0.4234, 0.6326], ["Sc", "1a", 0.7142, 0.4241, 0.1383], ["Mo", "1a", 0.5073, 0.0109, 0.5181], ["O", "1a", 0.1089, 0.505, 0.3098], ["O", "1a", 0.3007, 0.1933, 0.8045], ["O", "1a", 0.3989, 0.1902, 0.3172], ["O", "1a", 0.6018, 0.91, 0.8107], ["O", "1a", 0.7853, 0.9049, 0.3196], ["O", "1a", 0.8987, 0.5106, 0.8154]], "relaxed_in": "r²SCAN+U (U = 2.7 eV on Mo)", "starting_structure": "a calculated one from the Alexandria database"}, "ground_state": {"method": "r²SCAN+U", "program": "dft", "energy_above_hull_meV_per_atom": 53, "magnetic_order": "antiferromagnetic"}, "notes_on_the_results": {"notes": ["It isn't an altermagnet, since a translation takes one spin's atoms to the other's, which makes the two spins' bands the same at every k-point. None of the orders that were searched is one."]}}